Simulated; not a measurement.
{"formula": "C14H12Ag2N8S2", "space_group": "Aea2", "property": "doping limits", "method": {"name": "r²SCAN+rVV10 supercells of the charged native defects, at one k-point, corrected for their size, and set against HSE06's band edges", "program": "VASP 6.6.1, with our DFT code for the band edges and the permittivity, and pydefect 0.10.1 for the correction", "known_error": "Where two crystals' limits differed by 0.75 eV or more, the one with the lower value had reached the higher measured carrier density in 26 of 26 p-type pairs, mostly against three oxides, and 36 of 47 n-type ones, and in wide gaps the limits can be too hopeful by 0.7 eV or more."}, "notes": ["A limit is the Fermi level at which the first of these native defects costs nothing, and says nothing of whether a dopant dissolves or is shallow.", "The remaining notes are on the crystal's structure and ground state.", "r²SCAN+rVV10 puts Cu's and Ag's filled d levels too high, so such a compound's gap is typically 0.6 to 1.1 eV too narrow, and can close."], "caution": "Some of these results are doubtful; see the notes after them.", "structure": {"cell": {"a": 12.312, "b": 21.128, "c": 6.595}, "sites": [["Ag", "8b", 0.2194, 0.2375, -0.0183], ["C", "8b", 0.0303, 0.2167, 0.3424], ["C", "8b", 0.0992, 0.4238, 0.6109], ["C", "8b", 0.1241, 0.3623, 0.553], ["C", "8b", 0.1347, 0.496, 0.1491], ["C", "8b", 0.1598, 0.059, 0.7381], ["C", "8b", 0.1953, 0.3853, 0.078], ["C", "8b", 0.2208, 0.4485, 0.1238], ["N", "8b", 0.0396, 0.4782, 0.0889], ["N", "8b", 0.0504, 0.2548, 0.8632], ["N", "8b", 0.1759, 0.4669, 0.6461], ["N", "8b", 0.2277, 0.3428, 0.5415], ["H", "8b", 0.0153, 0.4383, 0.631], ["H", "8b", 0.0614, 0.3282, 0.5173], ["H", "8b", 0.1096, 0.0952, 0.6666], ["H", "8b", 0.1115, 0.3696, 0.0712], ["H", "8b", 0.1421, 0.059, 0.9008], ["H", "8b", 0.2457, 0.0695, 0.7204], ["S", "8b", 0.1403, 0.1741, 0.3028]], "relaxed_in": "r²SCAN+rVV10", "starting_structure": "a measured one from the Crystallography Open Database"}, "values": {"host_band_gap_eV": 2.56, "p_type_limit_above_valence_band_eV": null, "n_type_limit_below_conduction_band_eV": 0.44, "growth_for_these_limits": "the only one that competing phases leave", "are_only_lower_bounds": true}, "ground_state": {"method": "r²SCAN+rVV10", "program": "our DFT code", "energy_above_hull_meV_per_atom": 279, "magnetic_order": "none"}, "notes_on_the_results": {"notes": ["The limits are from vacancies of Ag, C, N, H and S; the vacancies of whole SCN and C₁₂N₆H₁₂ groups; interstitial Ag, C, N, H and S; the antisites Ag on C, Ag on N, Ag on H, Ag on S, C on Ag, C on N, C on H, C on S, N on Ag, N on C, N on H, N on S, H on Ag, H on C, H on N, H on S, S on Ag, S on C, S on N and S on H. Of the sites of C, N and H, only three each were calculated. Net charges are in brackets, with any spin. The elements' usual charges are no guide here, so each is taken with its electrons paired at growing charges of both signs, up to one that is too great for it, and beyond 4 only as far as its ions' full charges lead. Unpaired electrons are tried where one of those states has a level for them. A listed state needn't be the defect's stable one anywhere in the gap, and at a high charge may include carriers that the host traps beside it. A defect that rebuilds its bonds in a way that wasn't calculated may cost less, which would make a limit too hopeful. No group was calculated as an interstitial. The supercell has 152 atoms, and its images lie 11.1 Å apart. There, at one mean-value k-point, away from Γ, VASP relaxed 497 defect structures with PBEsol, and then, with r²SCAN+rVV10, each defect's best at each charge that it held. A relaxation stops, often at its first step in the second functional, once it is predicted to gain under 4 meV more in the first or 8 meV in the second, and that gain is counted. One that runs out of steps may have up to 50 meV left. The size correction (after Kumagai and Oba) uses a static permittivity taken as 4.1 to 5.2 by axis. In our DFT code's perturbation theory with r²SCAN a polar vibration is too near zero in frequency to fix the permittivity, and that vibration is taken as real and very soft.", "Aligned by the mean electrostatic potential, HSE06's valence-band top lies 0.50 eV below r²SCAN+rVV10's, and its conduction-band bottom 0.42 eV above r²SCAN+rVV10's, whose gap is 1.63 eV with the supercell's settings. The chemical potentials are bounded by the crystal's competing phases, calculated in our DFT code with r²SCAN+rVV10 at 0 K, and by H₂ and N₂ at 1000 K and 1 bar, with free energies from CODATA and the NIST-JANAF tables. Any lower form of its own formula is ignored. These energies put the crystal 279 meV per atom above its competing phases of other formulas, so it is taken as level with them, which narrows the chemical potentials' range or fixes them. No growth is in equilibrium with so unstable a crystal. Its own atoms' chemical potentials are on average 0.28 eV higher than those that are used, and one element's may be many times that, which could shift a limit either way.", "p-type limit: not settled, since a calculation gave no energy for the SCN vacancy (3+) and H on S (3+), which might pin first. The structures that did settle put it at 1.07 eV or more, counted from the valence-band top into the gap. With the Fermi level at that value, N on C (+) costs nothing. This is with chemical potentials, counted from the elements at 0 K, of −0.12 eV for Ag, 0.00 eV for C, −0.09 eV for N, −0.48 eV for H and −0.09 eV for S, in equilibrium with elemental C, solid Ag₂S from the Materials Project, solid C₃H₆N₆, solid (NH₄)₂S₅ from the Materials Project and solid (NH₄)₂S from OQMD. By these energies the crystal can't form from H₂ and N₂ at 1000 K and 1 bar (−0.71 eV for H and −1.03 eV for N). The limit depends on how stable solid (NH₄)₂S really is, for which only a predicted structure was used.", "In that growth, with the Fermi level at the valence-band top, the formation energies, in the order in which the donors would pin it, are −1.07 eV for N on C (+), −1.04 eV for the SCN vacancy (+), −0.48 eV for S on N (+), −0.46 eV for interstitial H (+), −0.42 eV for the H vacancy (+), −0.41 eV for the N vacancy (+), −0.31 eV for interstitial Ag (+), 0.21 eV for S on H (+), 0.51 eV for H on S (+), 0.65 eV for Ag on S (+), 0.71 eV for H on C (+), 0.73 eV for interstitial S (+, spin 1/2), 1.63 eV for the C vacancy (2+), 0.97 eV for the C vacancy (+, spin 1/2), 1.97 eV for Ag on N (2+), 1.00 eV for Ag on H (+, spin 1/2), 2.09 eV for H on N (2+), 2.18 eV for Ag on C (2+, spin 1/2), 3.39 eV for Ag on C (3+), 1.13 eV for Ag on C (+), 1.28 eV for S on Ag (+), 2.64 eV for interstitial C (2+), 2.65 eV for N on H (2+), 3.98 eV for C on Ag (3+), 1.76 eV for H on N (+, spin 1/2), 1.95 eV for N on H (+, spin 1/2), 2.19 eV for interstitial C (+, spin 1/2), 2.39 eV for C on Ag (+), 2.44 eV for interstitial N (+), 2.56 eV for Ag on N (+, spin 1/2), 2.57 eV for C on H (+) and 3.15 eV for C on S (+, spin 1/2). Where a defect costs more at a greater charge, by these energies it never takes that charge with the Fermi level in the gap. For a lower form of interstitial C (2+), a lower form of Ag on C (3+), C on N (+), a lower form of C on H (+), a lower form of H on N (2+) and S on C (2+) there is only a rough estimate from PBEsol, by which each would pin the Fermi level later. N on C (+) has 3 H at 1.04 Å, where C had 3 H at 1.09 Å.", "n-type limit: 0.44 eV, counted from the conduction-band bottom into the gap. With the Fermi level there, the Ag vacancy (−) costs nothing. This is in the same growth. The limit depends on how stable solid (NH₄)₂S really is, for which only a predicted structure was used.", "In that growth, with the Fermi level at the conduction-band bottom, the formation energies, in the order in which the acceptors would pin it, are −0.44 eV for the Ag vacancy (−), −0.43 eV for the N vacancy (−), −0.13 eV for S on H (−), 0.10 eV for S on N (−), 0.34 eV for the H vacancy (−), 0.53 eV for H on C (−), 0.56 eV for S on Ag (−), 0.67 eV for C on N (−), 0.83 eV for N on C (−), 0.88 eV for N on S (−), 0.90 eV for interstitial H (−), 2.25 eV for interstitial N (2−, spin 1/2), 2.80 eV for H on N (2−), 3.15 eV for N on H (2−), 1.91 eV for H on N (−, spin 1/2), 1.92 eV for H on S (−), 3.99 eV for Ag on N (2−), 2.11 eV for interstitial Ag (−), 4.63 eV for C on S (2−), 2.39 eV for interstitial N (−), 2.56 eV for Ag on S (−), 2.64 eV for N on H (−, spin 1/2), 2.81 eV for N on Ag (−, spin 1/2), 3.30 eV for C on H (−), 3.33 eV for C on Ag (−) and 3.64 eV for C on S (−, spin 1/2). Where a defect costs more at a greater charge, by these energies it never takes that charge with the Fermi level in the gap. For interstitial S (2−), Ag on C (−) and a lower form of Ag on N (2−) there is only a rough estimate from PBEsol, by which each would pin the Fermi level later. Around the Ag vacancy (−), its 2 nearest N (at first 2.25 to 2.35 Å away) move about 0.1 Å outwards, and its 2 nearest S (at first 2.48 to 2.69 Å away) move by up to 0.2 Å outwards and 0.2 Å inwards.", "HSE06 often falls short in a gap this wide. DD-RSH-CAM, a hybrid whose exact exchange follows the crystal's screening in r²SCAN, puts the band edges 4.2 eV apart, by our DFT code and without spin–orbit coupling. With its edges in place of HSE06's, the same defects would give an n-type limit of 1.13 eV. In our tests on four oxides and nitrides, published n-type limits lay within about 0.2 eV of DD-RSH-CAM's, and three p-type ones between the two hybrids'.", "The Ag vacancy (+), the C vacancy (4+), the C vacancy (3+), the N vacancy (3+), the N vacancy (2+), the H vacancy (3+), the H vacancy (2+), the S vacancy (2+), the S vacancy (+), the C₁₂N₆H₁₂ vacancy (2+), the C₁₂N₆H₁₂ vacancy (+), interstitial Ag (3+), interstitial Ag (2+), interstitial C (4+), interstitial C (3+), interstitial N (3+), interstitial N (2+), interstitial H (3+), interstitial H (2+), interstitial S (2+), Ag on N (4+), Ag on N (3+), Ag on H (2+), Ag on S (3+), Ag on S (2+), C on Ag (2+), C on N (3+), C on N (2+), C on H (3+), C on H (2+), C on S (2+), N on Ag (2+), N on Ag (+), N on C (3+), N on C (2+), N on H (4+), N on H (3+), N on S (+), H on Ag (2+), H on Ag (+), H on C (3+), H on C (2+), H on N (4+), H on N (3+), S on Ag (3+), S on Ag (2+), S on C (4+), S on N (3+), S on N (2+), S on H (3+) and S on H (2+) are left out, since each doesn't hold that charge here, and takes electrons from the valence band or from distant atoms. The Ag vacancy (3−), the Ag vacancy (2−), the C vacancy (2−), the C vacancy (−), the N vacancy (3−), the N vacancy (2−), the H vacancy (3−), the H vacancy (2−), the S vacancy (2−), the S vacancy (−), the SCN vacancy (−), the C₁₂N₆H₁₂ vacancy (2−), interstitial Ag (3−), interstitial C (2−), interstitial C (−), interstitial N (3−), interstitial H (3−), interstitial H (2−), interstitial S (4−), Ag on C (3−), Ag on C (2−), Ag on N (4−), Ag on N (3−), Ag on H (2−), Ag on H (−), Ag on S (3−), Ag on S (2−), C on Ag (3−), C on Ag (2−), C on N (3−), C on N (2−), C on H (3−), C on H (2−), C on S (4−), N on Ag (2−), N on C (3−), N on C (2−), N on H (4−), N on S (3−), N on S (2−), H on Ag (2−), H on Ag (−), H on C (3−), H on C (2−), H on N (4−), H on S (3−), H on S (2−), S on Ag (3−), S on Ag (2−), S on C (2−), S on C (−), S on N (3−), S on N (2−), S on H (3−) and S on H (2−) are left out, since each doesn't hold that charge here, and gives electrons to the conduction band or to distant atoms. S on C (3+) and Ag on N (−) are left out, since each gave no energy, so a limit may in truth lie deeper in the gap. Whether a defect holds a charge was tested only in PBEsol or r²SCAN, so a state that is left out might be held with the Fermi level between r²SCAN's band edge and HSE06's. One of the runs for each of the C vacancy (2+), the C vacancy (4+), interstitial Ag (3+), interstitial C (4+), interstitial N (+), interstitial N (3+), interstitial H (3+), Ag on C (3+), Ag on N (4+), C on N (+), C on N (3+), C on H (+), C on H (3+), N on Ag (2+), N on H (4+), H on C (+), H on C (3+), H on N (2+), H on N (4+), S on Ag (3+), S on C (2+), S on C (4+), S on N (+), S on N (3+), the N vacancy (−), interstitial C (2−), interstitial N (−), interstitial H (−), interstitial S (2−), Ag on C (−), Ag on C (3−), C on Ag (3−), C on H (3−), N on Ag (2−), N on C (−), N on C (3−), N on H (2−), N on H (4−), H on C (−), H on C (3−), H on N (2−) and S on N (−) gave no usable energy, so a cheaper form may have been missed. A hole or an electron in a wide orbital that is made of a band's own states is taken to move with that band's edge from r²SCAN to HSE06. The formation energies above include that change, which is 0.85 eV for interstitial Ag (−), 0.85 eV for C on H (−), 0.85 eV for C on S (2−), 0.42 eV for C on S (−, spin 1/2), 0.85 eV for N on C (−), 0.85 eV for H on N (2−) and 0.42 eV for H on N (−, spin 1/2).", "The remaining notes are on the crystal's structure and ground state.", "Its volume ends 8% smaller and its cell's c ends 6% shorter than in the measured structure from which it began."]}, "run_times": {"this_property": ["Our DFT code, r²SCAN single point, 2 runs (76 atoms): 12 s (12 k-points) and 24 s (48 k-points) on 16 vCPUs (AMD EPYC).", "Our DFT code, r²SCAN single point with band energies, 3 runs (76 atoms): from 19 s (12 k-points, bands at 9 k-points) to 30 s (12 k-points, bands at 35 k-points) on 16 vCPUs, summing to 78 s.", "Our DFT code, HSE06 single point (76 atoms, 12 k-points): 3.8 min on 32 vCPUs (Intel Xeon).", "Our DFT code, r²SCAN DFPT Γ-point phonons, permittivity and Born charges with their ground state (76 atoms, 24 k-points, further k-points of its own for the field's response): 14 min on 16 vCPUs (Intel Xeon).", "pydefect, finite-size charge corrections, 485 runs: 2 to 4 s each on 4 vCPUs, summing to 22 min.", "Our DFT code, r²SCAN DFPT permittivity and Born charges with their ground state (76 atoms, 24 k-points, further k-points of its own for the field's response): 2.1 min on 16 vCPUs (Intel Xeon).", "Our DFT code, RPA@r²SCAN dielectric matrix at one q-point with its ground state (76 atoms, 3 k-points, 3,578 empty bands, 100 eV screening cutoff): 14 min on 16 vCPUs (Intel Xeon).", "Our DFT code, DD-RSH-CAM single point (76 atoms, 12 k-points): 4.2 min on 32 vCPUs (Intel Xeon).", "Its runs, timed or not, include those on the perfect crystal, and any on an element, but not those behind its hull of competing phases."]}}